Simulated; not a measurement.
{"formula": "MgSeO4", "space_group": "Pnma", "property": "point defect", "of": {"defect": "S on O's site", "site": ["O", "4c", 0.1219, 0.25, 0.7941]}, "method": {"name": "HSE06 supercell at one k-point, with the atoms held where r²SCAN left them after a search in PBEsol, and corrected for its size", "program": "VASP 6.6.1, with our DFT code for the band gap and the permittivities, and pydefect 0.10.1 for the correction", "known_error": "This sort of defect wasn't checked systematically, but donors' levels deeper than 0.1 eV were 0.3 eV from measured ones on average, and anion vacancies' 0.5 eV; it binds localised holes less deeply than our study in r²SCAN, by up to 2 eV in the widest gaps."}, "notes": ["VASP then ran HSE06 on six of the defect's structures and on the perfect cell, with the atoms held. Those are the states that were stable in r²SCAN or might become so, and the hybrid hasn't tested any other charge. The valence-band top is the perfect cell's highest level, moved by r²SCAN's step from its k-point to the true top, and the gap of 5.6 eV is HSE06's by our DFT code.", "An electron that might trap itself beside it wasn't sought. Only the nearest neighbours are listed, so longer bonds may be left out.", "The remaining notes are on the crystal's structure and ground state.", "The gap in r²SCAN is typically 20 to 30% too narrow, by our tests."], "caution": "Some of these results are doubtful; see the notes after them.", "structure": {"cell": {"a": 9.035, "b": 6.712, "c": 4.918}, "sites": [["Mg", "4a", 0, 0, 0], ["Se", "4c", 0.1808, 0.25, 0.4756], ["O", "4c", 0.1219, 0.25, 0.7941], ["O", "4c", 0.3644, 0.25, 0.4444], ["O", "8d", 0.1247, 0.0467, 0.3281]], "relaxed_in": "r²SCAN", "starting_structure": "a calculated one from the Materials Project"}, "values": {"host_band_gap_eV": 5.63, "stable_charges": null, "transition_levels": [{"charges": "+2/0", "above_valence_band_eV": 1.8, "below_conduction_band_eV": 3.83}, {"charges": "0/-2", "above_valence_band_eV": null, "below_conduction_band_eV": null}]}, "ground_state": {"method": "r²SCAN", "program": "our DFT code", "energy_above_hull_meV_per_atom": 0, "magnetic_order": "none"}, "notes_on_the_results": {"notes": ["Charges from +4 to −2 were calculated, in a supercell of 96 atoms whose images lie 11.3 Å apart. There, at one mean-value k-point, away from Γ, VASP relaxed 26 defect structures with PBEsol, and then, with r²SCAN, the best at each charge that the defect held. A relaxation stops, often at its first step in the second functional, once it is predicted to gain under 4 meV more in the first or 8 meV in the second, and that gain is counted. One that runs out of steps may have up to 50 meV left. The size correction (after Kumagai and Oba) uses a static permittivity of 7.2 to 8.5 by axis. Of three sites it is on the one that is lowest at a charge of 0, by 0.28 and 0.43 eV in PBEsol. Its other charges were started only there, and on another site its levels may differ.", "The study in r²SCAN has these doubts. At a charge of −2, but for the move of the conduction-band bottom to HSE06's, electrons are bound hardly more deeply than in the perfect crystal, if at all, and may lie on the host. So that charge isn't counted. By this method a hole also traps itself in the perfect crystal, by 0.91 eV, so no more than the rest of its depth binds it to the defect. Whether a charge more negative than 0 is stable isn't known, since that turns on an energy that this method can't give. The hybrid ran only on its structures, so a level beside a charge of −2 isn't settled here either.", "As the Fermi level rises through the gap, the defect's charge seems to go from +2 to 0, then −2. (+2/0) lies 1.80 eV above the valence-band top and 3.83 eV below the conduction-band bottom. It takes more than one electron at once (negative U), and there the charge +1 lies 0.17 eV higher. (0/−2) isn't settled, and came out 4.74 eV above the valence-band top and 0.88 eV below the conduction-band bottom. It takes more than one electron at once (negative U), and there the charge −1 lies 0.79 eV higher.", "Counting from the valence-band top, the study from r²SCAN's energies, in the same gap, has (+2/+1) unsettled at 1.60 eV; (+1/0) at 2.05 eV; (0/−2) at 4.59 eV. That study's energy at a charge of +1 isn't plain r²SCAN's, whose self-interaction tends to spread a carrier. The trapped hole's energy is taken from its orbital, as calculated in the same structure without that carrier. Not all of that study's levels are settled.", "At a charge of 0, it has 1 Se at 2.07 Å and 2 Mg at 2.54 Å, where O had 1 Se at 1.65 Å and 2 Mg at 2.25 Å, and lies 0.5 Å off the site. At a charge of −2, it has 1 Se at 2.08 Å, 1 O at 2.40 Å and 2 Mg at 2.52 Å, where O had 1 Se at 1.65 Å and 2 Mg at 2.25 Å, and lies 0.3 Å off the site, and one O atom has moved 1.5 Å off its site. At a charge of +2, it has 1 O at 1.65 Å, where O had 1 Se at 1.65 Å (of which 1 Se is now 2.26 Å away), and lies 1.3 Å off the site.", "At a charge of −2, HSE06 leaves a force of 1.2 eV/Å, net of any in the perfect cell, on an atom, so that state might gain up to some tenths of an eV by relaxing. With self-interaction taken out, the study in r²SCAN traps a hole 2.05 eV from the valence-band top, at a charge of +1. Methods can differ by half an eV or more on such a carrier, even on one structure.", "HSE06 often makes so wide a gap too narrow, by a few tenths of an eV or, in the widest, by over 2 eV, so levels may lie further from one edge or both than is given, and one just inside the true gap may be missed.", "Another form of this crystal is 2 meV per atom lower, so this one may be unstable to a distortion that this supercell can't hold."]}, "run_times": {"this_property": ["Our DFT code, r²SCAN single point (24 atoms, 36 k-points): 13 s on 4 vCPUs (AMD EPYC).", "Our DFT code, HSE06 single point with band energies (24 atoms, 16 k-points, bands at 2 k-points): 80 s on 16 vCPUs (AMD EPYC).", "Our DFT code, r²SCAN single point with band energies (24 atoms, 90 k-points, bands at 4 k-points): 21 s on 4 vCPUs (AMD EPYC).", "Our DFT code, r²SCAN DFPT Γ-point phonons, permittivity and Born charges with their ground state (24 atoms, 36 k-points, further k-points of its own for the field's response): 57 s on 16 vCPUs (AMD EPYC).", "pydefect, finite-size charge corrections, 37 runs: 2 to 4 s each on 4 vCPUs, summing to 1.8 min.", "Its runs, timed or not, include those on the perfect crystal, and the semilocal search for the defect's structures."]}}